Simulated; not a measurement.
{"subject": "Segregation of Si in place of Co to the coincidence interface of B20 CoSi(001) with two sheets of graphene", "series": ["Guests in place of Co at the coincidence interface of B20 CoSi(001) with two sheets of graphene, in which the guest changes", "Si in place of Co at the interfaces of CoSi (B20), in which the other material or the faces that meet changes"], "method": "Plane-wave PAW r²SCAN+rVV10, at a cutoff of 510 eV, with no spin–orbit coupling, zero-point energy or entropy. The periodic cell has 156 sites and one guest for every 0.77 nm² of the interface, 8.7 Å from its images. Its size is fixed, and its second interface, whose atoms are held, is 14.8 Å away across the CoSi. The learned potential PET-MAD proposed forms at the interface from 46 starts. r²SCAN+rVV10 relaxed 7 of those forms, mostly the likeliest to be lowest. The perfect crystal, in a cell of 128 sites, was searched likewise. A guest beside a vacancy wasn't tried, and a large one may lie lower there. Nor was it tried on the sites of the C or inside that, where it may lie lower. Relaxations ran to 0.015 eV/Å, looser than the program's default, on 5 k-points with a Gaussian smearing of 0.25 eV. Each energy is a single point on 34 k-points, at a smearing of 0.15 eV, with a search for lower electronic states, extrapolated to no smearing. In those the program solves a few k-points and interpolates to the rest, which isn't its default, and the search's trials take a coarser mesh. The other cells' meshes are about as dense. The other methods are such single points on r²SCAN+rVV10's lowest structures, scaled to their own volume of CoSi: rev-vdW-DF2 (390 eV, lengths × 1.0103) and RPBE+D4 (390 eV, lengths × 0.9977). Neighbours are an element's atoms up to 1.25 times as far as its nearest. A segregation energy is a form's energy less that of the guest's lowest form in the perfect crystal, so a negative one means that the interface binds it. The perfect crystal's lowest form was also relaxed in r²SCAN in a cell of 432 sites. That changes its lowest energy by -0.35 eV in r²SCAN, and the segregation energies count from there. r²SCAN+rVV10, rev-vdW-DF2 and RPBE+D4 take r²SCAN's change. Whether the guest would dissolve or precipitate isn't tested.", "known_errors": "In our tests on 6 cases at interfaces, twice the area moved the lowest segregation energy by 0.04 eV on average (8% of the mean size, and at most 0.11 eV), and the change in the work of separation by 0.07 eV on average (8% of the mean size, and at most 0.18 eV). Harder searches on other potentials found a form over 0.05 eV lower, in the bulk or at the interface, in none of 20 random cases, and on the faces in 4 of 20. None of those tests had a compound wire or SiO2. ", "lab_check": "Too few measurements could be compared to pass or fail our segregation energies at interfaces. Against the only one, a loosely measured enthalpy at Al's interface with Al₂O₃, r²SCAN bound the guest too weakly, by 57% of the measured size.", "clean_interface": {"method": "r²SCAN+rVV10", "surface_cells_of_wire_and_partner": [4, 15], "angle_between_their_shortest_lattice_vectors_deg": 15.0, "wire_strain_percent": 0, "partner_principal_strains_percent": [0.8, -3.0], "wire_thickness_A": 14.8, "partner_thickness_A": 6.5, "wire_atoms_in_a_full_layer": 16, "wire_atoms_added_at_the_interface": 0, "wires_outer_layers": [{"atoms": 16, "spacing_from_the_partners_first_layer_A": 3.54}], "pairs_across_the_interface": {"Co-C": {"shortest_A": 3.15}, "Si-C": {"shortest_A": 3.19}}, "work_of_separation_J_m2": 0.43, "work_of_parting_one_layer_within_the_wire_J_m2": 3.85, "doubts": ["Some of these results are doubtful; see the notes after them."], "found_by": "learned potentials' searches over translations and the number of the wire's formula units, with the lowest forms relaxed in r²SCAN+rVV10. The orientation and termination were chosen, and the interface was kept sharp.", "notes_on_the_results": {"doubts": ["It has an electronic state 0.74 eV a cell below the one in which it was relaxed."]}}, "doubts": ["Some of these results are doubtful; see the notes after them."], "in_the_perfect_crystal": [{"form": "in place of Co", "r²SCAN+rVV10": {"site_without_the_guest": {"neighbours": "7 Si at a mean 2.35 Å and 6 Co at a mean 2.69 Å", "Voronoi_volume_A3": 10.4}, "guest_to_neighbours_A": {"Si": [2.42, 2.47, 2.47, 2.47, 2.55, 2.55, 2.55], "Co": [2.52, 2.52, 2.52, 2.6, 2.6, 2.6]}, "guest_Voronoi_volume_A3": 11.1, "largest_move_of_the_host_A": 0.18, "guest_Bader_charge_e": 0.26}}], "at_the_interface": [{"form": "in place of Co, 1.6 Å from the plane", "such_places_per_nm2": 1.31, "r²SCAN+rVV10": {"site_without_the_guest": {"neighbours": "5 Si at a mean 2.30 Å and 3 Co at a mean 2.66 Å", "Voronoi_volume_A3": 14.3}, "guest_to_neighbours_A": {"Si": [2.35, 2.44, 2.46, 2.54, 2.65], "Co": [2.43, 2.53, 2.68]}, "guest_Voronoi_volume_A3": 15.9, "largest_move_of_the_host_A": 0.18, "guest_Bader_charge_e": -0.1, "segregation_energy_eV": -2.0}}, {"form": "in place of Co, 1.6 Å from the plane (the roomiest site)", "such_places_per_nm2": 1.31, "r²SCAN+rVV10": {"site_without_the_guest": {"neighbours": "5 Si at a mean 2.30 Å and 3 Co at a mean 2.66 Å", "Voronoi_volume_A3": 14.3}, "guest_to_neighbours_A": {"Si": [2.35, 2.44, 2.46, 2.54, 2.65], "Co": [2.44, 2.53, 2.68]}, "guest_Voronoi_volume_A3": 16.0, "largest_move_of_the_host_A": 0.2, "guest_Bader_charge_e": -0.09, "segregation_energy_eV": -1.97}}, {"form": "in place of Co, 1.6 Å from the plane", "such_places_per_nm2": 1.31, "r²SCAN+rVV10": {"site_without_the_guest": {"neighbours": "5 Si at a mean 2.29 Å and 3 Co at a mean 2.66 Å", "Voronoi_volume_A3": 14.2}, "guest_to_neighbours_A": {"Si": [2.35, 2.44, 2.46, 2.54, 2.65], "Co": [2.44, 2.53, 2.66]}, "guest_Voronoi_volume_A3": 15.9, "largest_move_of_the_host_A": 0.19, "guest_Bader_charge_e": -0.1, "segregation_energy_eV": -1.97}}, {"form": "in place of Co, 1.6 Å from the plane", "such_places_per_nm2": 1.31, "r²SCAN+rVV10": {"site_without_the_guest": {"neighbours": "5 Si at a mean 2.30 Å and 3 Co at a mean 2.67 Å", "Voronoi_volume_A3": 14.2}, "guest_to_neighbours_A": {"Si": [2.35, 2.44, 2.46, 2.55, 2.65], "Co": [2.44, 2.54, 2.67], "C": [3.24, 3.46, 3.5, 3.6, 3.92, 3.93, 3.97]}, "guest_Voronoi_volume_A3": 16.0, "largest_move_of_the_host_A": 0.19, "guest_Bader_charge_e": -0.1, "segregation_energy_eV": -1.93}}, {"form": "in place of Co, 1.2 Å from the plane", "such_places_per_nm2": 1.31, "r²SCAN+rVV10": {"site_without_the_guest": {"neighbours": "6 Si at a mean 2.32 Å and 5 Co at a mean 2.69 Å", "Voronoi_volume_A3": 12.4}, "guest_off_that_site_A": 1.24, "guest_to_neighbours_A": {"Co": [2.33, 2.41], "Si": [2.34, 2.39, 2.64, 2.7], "C": [2.9, 3.14, 3.16, 3.35, 3.55, 3.56]}, "guest_Voronoi_volume_A3": 15.6, "largest_move_of_the_host_A": 0.27, "guest_Bader_charge_e": 0.18, "segregation_energy_eV": -1.55}}, {"form": "in place of Co, 1.2 Å from the plane (the tightest site)", "such_places_per_nm2": 1.31, "r²SCAN+rVV10": {"site_without_the_guest": {"neighbours": "6 Si at a mean 2.32 Å and 5 Co at a mean 2.69 Å", "Voronoi_volume_A3": 12.4}, "guest_off_that_site_A": 1.23, "guest_to_neighbours_A": {"Co": [2.33, 2.41], "Si": [2.34, 2.4, 2.65, 2.7], "C": [2.92, 3.18, 3.21, 3.32, 3.62, 3.65]}, "guest_Voronoi_volume_A3": 15.8, "largest_move_of_the_host_A": 0.27, "guest_Bader_charge_e": 0.17, "segregation_energy_eV": -1.53}}], "lowest_form": {"segregation_energy_eV": {"r²SCAN+rVV10": -2.0, "rev-vdW-DF2": -2.11, "RPBE+D4": -2.04}, "agreement": "The methods agree on the sign. In r²SCAN+rVV10, rev-vdW-DF2 and RPBE+D4 the interface binds the guest. They span 0.11 eV, or 5% of the largest."}, "cohesion": {"method": "The cell is parted between its two materials by 13 Å of vacuum, with a dipole correction, and relaxed. The change in the work of separation is the guest's energy on the faces less that in its lowest form at the interface (Rice and Wang's measure), so a positive one strengthens it and a negative one embrittles it. This is ideal brittle parting, with no plasticity, and it matters only as far as the guest gathers there. r²SCAN+rVV10 relaxed 2 of the potential's forms on the faces. The two materials stay joined at the cell's second interface.", "lab_check": "This sort missed its lab check, of the sign of a guest's effect on adhesion. With the guest in the lowest form that counted on either face, r²SCAN (in some cases r²SCAN+rVV10) had the right sign in 12 of 13 cases where it lowers a measured adhesion, and in 6 of 11 where it raises one (3 of 11 before we found values on oxides' faces unsound, and stopped counting them). With the guest kept on the wire's face those were 9 of 13 and 9 of 11. Most of the measurements are loose, and a bare face can be far more reactive than a real one.", "doubts": ["Some of these results are doubtful; see the notes after them."], "with_the_guest_on_the_face_of_the_wire": {"form": "in place of Co, in the outermost plane of the face of CoSi", "r²SCAN+rVV10": {"site_without_the_guest": {"neighbours": "5 Si at a mean 2.30 Å and 3 Co at a mean 2.66 Å"}, "guest_to_neighbours_A": {"Si": [2.35, 2.41, 2.47, 2.59, 2.66], "Co": [2.5, 2.56, 2.72]}, "largest_move_of_the_host_A": 0.21, "guest_Bader_charge_e": -0.11, "change_in_work_function_eV": -0.08, "segregation_energy_eV": -2.13}, "change_in_work_of_separation_eV_per_guest": {"r²SCAN+rVV10": -0.13, "rev-vdW-DF2": -0.14, "RPBE+D4": -0.2}, "at_this_coverage": {"r²SCAN+rVV10": {"J_m2": -0.03, "percent_of_the_clean_work": -6.3}}, "agreement": "The methods agree on the sign. In r²SCAN+rVV10, rev-vdW-DF2 and RPBE+D4 it lowers the work of this parting, which may not be the easiest. They span 0.07 eV, or 35% of the largest."}, "with_the_guest_on_the_face_of_the_other_material": "No form there counted, so there's no value, though that parting may be the easier one.", "notes_on_the_results": {"doubts": ["In r²SCAN+rVV10 and RPBE+D4, on the faces, the cell without the guest is magnetic, which may be an artefact."]}}, "structure": {"about": "The lowest form at the interface, relaxed in r²SCAN+rVV10, in Å, from the guest outwards. The interface is normal to z.", "cell": [[8.749, 0.0, 0.0], [0.0, 8.749, 0.0], [1.906, 1.47, 21.306]], "atoms": "Si 0.00 0.00 0.00; Si 2.21 0.23 -0.75; Co 1.20 -1.95 -0.82; Si -1.02 -2.22 0.00; Si -2.35 0.18 -0.70; Co -0.95 -1.04 -2.10; Si -0.11 1.09 -2.30; Si -0.99 2.46 -0.04; Co 1.15 2.26 -0.85; C -0.72 -0.41 3.25; C 0.64 -0.81 3.24; Si 1.26 -1.15 -2.98; C -1.11 0.94 3.22; C 1.62 0.17 3.20; C -0.13 1.92 3.21; C 1.22 1.52 3.19; Co -3.14 -2.03 -0.86; Co 2.13 1.08 -3.04; C -1.70 -1.39 3.23; Co -2.26 1.07 -3.06; Si -0.09 -3.33 -2.17; Co -3.12 2.33 -0.85; Si 3.45 -2.04 -0.04; C 1.03 -2.16 3.21; Co -0.98 3.26 -2.19; Si 3.46 2.33 -0.03; Co 3.41 -1.14 -2.18; Co -0.07 -4.23 -0.10; C -2.47 1.34 3.19; Co 4.28 0.16 -0.06; Co -0.06 0.15 -4.34; C 2.97 -0.23 3.18; C -1.30 -2.75 3.22; Si -3.11 -1.15 -2.98; C 0.05 -3.14 3.21; C -3.05 -1.00 3.20; Si 1.27 3.24 -2.97; C 2.20 2.50 3.16; C -0.53 3.27 3.19; C -3.44 0.36 3.17; Si 2.10 -4.18 -0.62; C 2.39 -2.56 3.18; Si -2.31 -4.21 -0.67; Si -0.93 -1.97 -4.36; C 3.37 -1.58 3.18; Co 2.13 -3.30 -3.03; Co -2.22 -3.29 -3.03; C -2.86 2.69 3.17; Si -4.47 1.03 -2.19; Si -0.94 2.41 -4.39; C 3.95 0.75 3.16; Co 3.39 3.25 -2.15; C 3.55 2.11 3.16; C -1.88 3.67 3.18; C 1.80 3.86 3.16; C 0.45 4.25 3.17; Si -3.12 3.23 -2.98; C -2.28 -3.73 3.18; C -4.03 -1.98 3.19; Si 2.09 0.21 -5.18; Si -2.30 0.21 -5.19; Co 1.21 -2.03 -5.22; C 2.78 -3.91 3.15; C -3.63 -3.33 3.16; Co 1.21 2.35 -5.22; Si 3.45 -1.98 -4.37; Si -4.48 -3.35 -2.16; Co 4.26 -4.23 -0.05; Co -0.06 -4.20 -4.32; Si 3.45 2.40 -4.36; Co -4.44 0.17 -4.33; C 4.53 3.08 3.14; Co -3.16 -2.03 -5.22; C -0.60 -0.29 6.48; C 0.38 0.69 6.47; Co -3.17 2.36 -5.23; Si -0.11 1.03 -6.56; Co -0.98 -1.11 -6.50; C 1.73 0.29 6.46; C -0.21 -1.65 6.50; C -1.96 0.10 6.46; C -0.02 2.04 6.48; C 4.14 4.44 3.12; C 2.12 -1.06 6.47; C 1.15 -2.04 6.49; Si 2.08 -4.16 -5.17; Si -2.29 -4.16 -5.17; C -2.35 1.46 6.46; C -1.38 2.44 6.47; C -1.19 -2.62 6.47; C 2.71 1.27 6.44; C -2.94 -0.87 6.45; C 0.96 3.02 6.46; C -2.54 -2.23 6.45; C 2.31 2.62 6.44; Co -0.98 3.27 -6.51; Si -0.11 -3.34 -6.55; Co 3.40 -1.11 -6.50; C 1.54 -3.40 6.47; Co -4.43 -4.21 -4.31; C 3.48 -1.46 6.47; Si 1.26 -1.16 -7.36; C 4.06 0.87 6.43; C -3.71 1.85 6.45; C -1.77 3.79 6.45; Co 2.13 1.07 -7.41; Co -2.25 1.07 -7.41; C 0.56 4.38 6.45; C 4.46 -0.48 6.44; Si -4.48 1.03 -6.55; C -3.52 -3.21 6.45; C 2.89 -3.79 6.46; Co 3.40 3.27 -6.50; C 3.88 -2.81 6.46; C -0.79 4.77 6.45; Si -3.12 -1.16 -7.36; C 3.29 3.60 6.45; Si 1.26 3.22 -7.36; C -3.12 4.19 6.45; Co 2.13 -3.30 -7.40; Co -2.25 -3.30 -7.41; C 4.65 3.21 6.46; Si -4.48 -3.35 -6.55; Si -3.11 3.22 -7.36; Co -0.05 0.16 -8.69; Si -0.93 -1.99 -8.74; Si -0.93 2.39 -8.74; Si 3.45 -1.99 -8.74; Co -0.05 -4.21 -8.69; Si 3.45 2.39 -8.74; Si -1.19 0.40 9.65; Co -4.42 0.16 -8.69; Si 2.09 0.22 -9.55; Co -0.38 -1.80 9.64; Si -2.29 0.22 -9.55; Co 1.20 -2.01 -9.56; Co 1.21 2.37 -9.56; Co -0.38 2.57 9.65; Si 3.18 0.42 9.66; Co -3.17 -2.02 -9.56; Co -3.17 2.36 -9.56; Co 0.97 0.37 10.46; Si 1.80 -1.85 10.24; Co 3.99 -1.78 9.65; Co -4.42 -4.21 -8.69; Si 2.09 -4.15 -9.55; Si -2.29 -4.15 -9.56; Si 1.81 2.52 10.24; Si -2.57 -1.85 10.23; Co 4.00 2.59 9.66; Si -1.19 4.77 9.65; Si -2.57 2.52 10.24; Co -3.41 0.37 10.46; Si 3.18 4.79 9.65; Co 0.97 4.74 10.46; Co -3.40 4.75 10.46"}, "notes_on_the_results": {"doubts": ["r²SCAN gives CoSi moments here that are probably that functional's error, and which have moved its values at such interfaces by up to about 30%. So the other methods are the better guide.", "In r²SCAN+rVV10, at the interface, the final single point has forces of up to 0.41 eV/Å, so the form may lie somewhat lower.", "In r²SCAN+rVV10, at the interface, the cell without the guest is magnetic, which may be an artefact."]}, "run_times": ["r²SCAN+rVV10 stresses of the perfect crystal, for its lattice, in the DFT code (8 atoms): 21 s on 16 vCPUs (AMD EPYC).", "relaxations with the learned potential PET-MAD, which propose the guest's sites, 3 runs (128 to 156 atoms): 51 to 205 s each on 16 vCPUs (AMD EPYC, Intel Xeon).", "r²SCAN+rVV10 relaxation, 12 runs (128 to 156 atoms): 107 to 664 s each on 8 vCPUs (AMD EPYC, Intel Xeon).", "r²SCAN+rVV10 single point, with a search for lower electronic states, in the DFT code, 3 runs (128 to 156 atoms): 34 to 123 s each on one H200.", "r²SCAN+rVV10 single point, with a search for lower electronic states, in the DFT code, 7 runs (128 to 156 atoms): 451 to 3,065 s each on 16 vCPUs (AMD EPYC, Intel Xeon).", "rev-vdW-DF2 stresses of the perfect crystal, for its lattice, in the DFT code (8 atoms): 12 s on 16 vCPUs (AMD EPYC).", "rev-vdW-DF2 single point, with a search for lower electronic states, in the DFT code (128 atoms): 197 s on 16 vCPUs (AMD EPYC).", "rev-vdW-DF2 single point, with a search for lower electronic states, in the DFT code, 2 runs (128 to 156 atoms): 22 to 25 s each on one H100.", "RPBE+D4 stresses of the perfect crystal, for its lattice, in the DFT code (8 atoms): 8 s on 16 vCPUs (AMD EPYC).", "RPBE+D4 single point, with a search for lower electronic states, in the DFT code (128 atoms): 344 s on 16 vCPUs (Intel Xeon).", "RPBE+D4 single point, with a search for lower electronic states, in the DFT code, 3 runs (128 to 156 atoms): 16 to 23 s each on one H200.", "rev-vdW-DF2 single point, with a search for lower electronic states, in the DFT code, 3 runs (156 atoms): 21 to 27 s each on one H200.", "r²SCAN+rVV10 relaxation (156 atoms): 47 s on one H200.", "r²SCAN+rVV10 relaxation, 3 runs (156 atoms): 755 to 1,412 s each on 16 vCPUs (AMD EPYC, Intel Xeon).", "r²SCAN+rVV10 single point, with a search for lower electronic states, in the DFT code (156 atoms): 64 s on one H100.", "RPBE+D4 single point, with a search for lower electronic states, in the DFT code, 2 runs (156 atoms): 30 to 40 s each on one H100.", "r²SCAN relaxation (128 atoms): 76 s on 8 vCPUs (AMD EPYC).", "r²SCAN single point, with a search for lower electronic states, in the DFT code (128 atoms): 32 s on one H200.", "r²SCAN single point, with a search for lower electronic states, in the DFT code, 3 runs (128 to 432 atoms): 41 to 196 s each on one H100.", "r²SCAN relaxation (432 atoms): 21 s on one H100."]}